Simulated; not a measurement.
{"formula": "Tl3NpSb3Se8", "space_group": "R-3m", "property": "effective masses", "method": {"name": "r²SCAN+rVV10 without spin–orbit coupling or phonons, as the bare bands' conductivity masses, averaged over each edge's carriers at 300 K", "program": "The DFT code and BoltzTraP2 26.3.1", "known_error": "We have no test on magnets or on f bands, whose masses depend strongly on the functional."}, "notes": ["A carrier's mass is the harmonic mean over directions.", "The distance to the next band is the least at one k-point, among the states within 0.1 eV of the edge.", "The moments are held in their order, which a real crystal may have lost at 300 K. Another order, even of nearly the same energy, can halve or double a heavy mass.", "In reality an actinide's 5f bands are much changed by spin–orbit coupling and by correlation, which are left out, so the figures for any edge that is made of them are only a rough guide.", "The remaining notes are on the crystal's structure and ground state.", "A partly filled 5f shell has several states in r²SCAN, and a calculation can end in one that is up to 0.1 eV per atom above the lowest, with another gap and another ranking of the magnetic orders.", "The ground state's moments on neptunium are the spins alone, without the orbital moments that spin–orbit coupling brings. The real moments on neptunium, and their order, may be quite different, or they may vanish.", "r²SCAN puts the filled 5f levels of neptunium too high and the empty ones too low, so the real gap may be much wider than r²SCAN's.", "The ground state's band edges weren't searched for again with spin–orbit coupling, so its gap with that may be too wide. The ground state's two gaps alone don't show whether spin–orbit coupling has inverted the bands.", "With spin–orbit coupling a gap in r²SCAN+rVV10 is usually too narrow, unless the bands are inverted, so it needn't be nearer the real one than the gap without.", "r²SCAN+rVV10 can choose the wrong magnetic order, or give one to a crystal that really has none."], "caution": "Some of these results are doubtful; see the notes after them.", "structure": {"cell": {"a": 8.263, "c": 22.747}, "sites": [["Tl", "9d", 0.5, 0, 0.5], ["Np", "3a", 0, 0, 0], ["Sb", "9e", 0.5, 0, 0], ["Se", "6c", 0, 0, 0.2623], ["Se", "18h", 0.1648, 0.8352, 0.0699]], "relaxed_in": "r²SCAN+rVV10", "starting_structure": "a calculated one from the Alexandria database"}, "values": {"electron_mass_mₑ": 0.2, "electron_masses_by_direction_mₑ": {"in the ab plane": 0.21, "along c": 0.17}, "electron_density_of_states_mass_mₑ": 0.18, "effective_density_of_conduction_states_at_300_K_per_cm3": 1.9e+18, "distance_to_the_next_conduction_band_of_its_spin_eV": 0.18, "hole_mass_mₑ": 0.28, "hole_masses_by_direction_mₑ": {"in the ab plane": 0.29, "along c": 0.26}, "hole_density_of_states_mass_mₑ": 0.25, "effective_density_of_valence_states_at_300_K_per_cm3": 3.1e+18, "distance_to_the_next_valence_band_of_its_spin_eV": 0.39}, "ground_state": {"method": "r²SCAN+rVV10", "program": "dft", "energy_above_hull_meV_per_atom": 32, "magnetic_order": "antiferromagnetic"}, "notes_on_the_results": {"notes": ["Spin–orbit coupling, which is left out, takes much of r²SCAN+rVV10's gap, so the real masses may be far from these, and even several times lighter.", "The gap of these bands, 0.30 eV, is well under HSE06's, 0.52, so a light band's mass is probably too light.", "The magnetic cell is twice as large as the crystal's primitive cell. That folds the bands, so the next band can be the same one, brought from another wavevector."]}, "run_times": {"this_property": ["r²SCAN+rVV10 single point with band energies, 6 runs (30 atoms, 64 k-points, spin-polarised): from 4.4 min (bands at 21 k-points) to 14 min (bands at 320 k-points) on 16 vCPUs, summing to 59 min.", "BoltzTraP2, band interpolation and Boltzmann transport (30 atoms, 16 bands, 571 irreducible k-points): 12 s on 4 vCPUs (AMD EPYC).", "Together these used 16 vCPU-hours."]}}